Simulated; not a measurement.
{"formula": "YCuSe2", "space_group": "P2/m", "property": "point defect", "of": {"defect": "Zr on Y's site", "site": ["Y", "1f", 0, 0.5, 0.5]}, "method": {"name": "DD-RSH-CAM supercell at one k-point, with the atoms held where r²SCAN left them after a search in PBEsol, and corrected for its size", "program": "VASP 6.6.1, with our DFT code for the band gap and the permittivities, and pydefect 0.10.1 for the correction", "known_error": "Seventeen donors' levels were 0.19 eV from measured ones on average, but the six deeper than 0.1 eV were 0.4 off and the worst 1.7."}, "notes": ["Charges from +1 to −1 were calculated, in a supercell of 48 atoms whose images lie 9.5 Å apart. There, at one mean-value k-point, away from Γ, VASP relaxed twelve defect structures with PBEsol, and then, with r²SCAN, the best at each charge that the defect held. A relaxation stops, often at its first step in the second functional, once it is predicted to gain under 4 meV more in the first or 8 meV in the second, and that gain is counted. One that runs out of steps may have up to 50 meV left. The size correction (after Kumagai and Oba) uses a static permittivity of 11.6 to 17.1 by axis. Of two sites it is on the one that is lowest at a charge of +1, by 0.45 eV in PBEsol. Its other charges were started only there, and on another site its levels may differ.", "Where Zr has a partly filled d or f shell, its levels are less sure, since its structures and spins come from semilocal functionals, and a hybrid too can misplace such a shell.", "Only the nearest neighbours are listed, so longer bonds may be left out.", "The remaining notes are on the crystal's structure and ground state.", "r²SCAN puts Cu's and Ag's filled d levels too high, so such a compound's gap is typically 0.6 to 1.1 eV too narrow, and can close."], "caution": "Some of these results are doubtful; see the notes after them.", "structure": {"cell": {"a": 6.448, "b": 4.07, "c": 7.048, "beta": 91.22}, "sites": [["Y", "1a", 0, 0, 0], ["Y", "1f", 0, 0.5, 0.5], ["Cu", "2m", 0.3663, 0, 0.3397], ["Se", "2m", 0.2532, 0, 0.6718], ["Se", "2n", 0.2557, 0.5, 0.1711]], "relaxed_in": "r²SCAN", "starting_structure": "a calculated one from the Alexandria database"}, "values": {"host_band_gap_eV": 1.88, "stable_charges": [1, 0], "transition_levels": [{"charges": "+1/0", "above_valence_band_eV": 1.51, "below_conduction_band_eV": 0.37}]}, "ground_state": {"method": "r²SCAN", "program": "our DFT code", "energy_above_hull_meV_per_atom": 7, "magnetic_order": "none"}, "notes_on_the_results": {"notes": ["VASP then ran DD-RSH-CAM on three of the defect's structures and on the perfect cell, with the atoms held. Those are the states that were stable in r²SCAN or might become so, with any other spin that lay lowest in PBEsol but that neither of the two could hold, and the hybrid hasn't tested any other charge. The valence-band top is the perfect cell's highest level, moved by r²SCAN's step from its k-point to the true top, and the gap of 1.9 eV is DD-RSH-CAM's by our DFT code. DD-RSH-CAM's share of exact exchange falls from 100% at short range to 12% at long range, which is the inverse of the crystal's electronic permittivity, and is half way between at 0.4 Å. In our tests DD-RSH-CAM gives Cu₂O its measured gap, but makes those of CuCl, CuBr and CuI 0.5 to 0.8 eV too wide.", "As the Fermi level rises through the gap, the defect's charge goes from +1 to 0. (+1/0) lies 1.51 eV above the valence-band top and 0.37 eV below the conduction-band bottom. No negative state was found to be stable in the gap (though the crossing (0/−1) lies only 0.27 eV inside the conduction band).", "Counting from the valence-band top, the study from r²SCAN's energies, in HSE06's gap of 1.6 eV, has (+1/0) at 1.45 eV. That puts (+1/0) 0.15 eV below HSE06's conduction-band bottom.", "At a charge of +1, it has 6 Se at 2.75 to 2.78 Å and 4 Cu at 3.34 Å, where Y had 6 Se at 2.87 Å and 4 Cu at 3.33 Å. At a charge of 0, with one unpaired electron and 77% of the atoms' spin on one Zr, it has 6 Se at 2.77 to 2.81 Å and 4 Cu at 3.31 to 3.35 Å, where Y had 6 Se at 2.87 Å and 4 Cu at 3.33 Å.", "Another form of this crystal is 4 meV per atom lower, so this one may be unstable to a distortion that this supercell can't hold."]}, "run_times": {"this_property": ["Our DFT code, r²SCAN DFPT permittivity and Born charges with their ground state (8 atoms, 128 k-points, 432-point k-mesh for the density and further k-points of its own for the field's response): 77 s on 16 vCPUs (Intel Xeon).", "Our DFT code, RPA@r²SCAN dielectric matrix at one q-point with its ground state (8 atoms, 2 k-points, 771 empty bands, 150 eV screening cutoff): 9 s on 16 vCPUs (Intel Xeon).", "Our DFT code, DD-RSH-CAM single point (8 atoms, 105 k-points): 92 s on 16 vCPUs (Intel Xeon).", "Our DFT code, DD-RSH-CAM's screened stand-in single point with band energies (8 atoms, 105 k-points, bands at 3 k-points): 3.6 min on 16 vCPUs (Intel Xeon).", "Our DFT code, r²SCAN single point (8 atoms, 48 k-points): 9 s on 4 vCPUs (Intel Xeon).", "Our DFT code, HSE06 single point with band energies (8 atoms, 105 k-points, bands at 3 k-points): 3.4 min on 16 vCPUs (Intel Xeon).", "Our DFT code, r²SCAN single point with band energies (8 atoms, 96 k-points, bands at 4 k-points): 24 s on 4 vCPUs (Intel Xeon).", "Our DFT code, r²SCAN DFPT Γ-point phonons, permittivity and Born charges with their ground state (8 atoms, 128 k-points, 432-point k-mesh for the density and further k-points of its own for the field's response): 4.1 min on 16 vCPUs (Intel Xeon).", "pydefect, finite-size charge corrections, 15 runs: 2 to 3 s each on 4 vCPUs (AMD EPYC), summing to 42 s.", "Its runs, timed or not, include those on the perfect crystal, and the semilocal search for the defect's structures."]}}